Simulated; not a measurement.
{"formula": "Cu2P2O7", "space_group": "C2/m", "property": "magnetic ordering temperature, exchange couplings and magnons", "method": {"name": "r²SCAN+U (U = 3 eV on Cu) fit to collinear orders' energies, with a classical Monte Carlo", "program": "The DFT code and UppASD 6.0.2", "known_error": "Our tests had too few crystals with such spins to give its error."}, "notes": ["These values belong to the calculated collinear order, which may well not be the real one, and another order would have others.", "The couplings are from the energies of collinear orders, with the relaxed crystal held. 20 runs were made, in cells of up to 22 atoms. The k-meshes have 40 to 96 points.", "Without a U, this fit gave KCuF₃ five times its measured temperature, so with spins on Cu its temperatures may be far too high.", "The model leaves out anisotropy, which can hold a collinear order against a small gain.", "The Curie–Weiss temperature is much rougher than an ordering temperature, and can have the wrong sign where couplings compete.", "A coupling's neighbours are the number of such pairs that an atom of its first site has, on average.", "With the same couplings, quantum spins S would have mean-field and Curie–Weiss temperatures (S + 1)/S times as large as these classical ones.", "With a U the couplings and magnons may still be too strong. Classical spins order too low, which can hide that in the temperature.", "The remaining notes are on the crystal's structure and ground state.", "In our tests on ten oxides and oxychlorides of divalent Cu, the gap in r²SCAN with a U missed measured ones by 0.4 eV on average, and was from 1.0 too narrow to 0.4 too wide.", "r²SCAN+U can choose the wrong magnetic order, or give one to a crystal that really has none."], "caution": "Some of these results are doubtful; see the notes after them.", "structure": {"cell": {"a": 6.892, "b": 8.129, "c": 4.571, "beta": 109.56}, "sites": [["Cu", "4g", 0, 0.3119, 0], ["P", "4i", 0.2008, 0, 0.4081], ["O", "2c", 0, 0, 0.5], ["O", "4i", 0.3794, 0, 0.7209], ["O", "8j", 0.204, 0.1549, 0.2269]], "relaxed_in": "r²SCAN+U (U = 3 eV on Cu)", "starting_structure": "a calculated one from the Open Quantum Materials Database"}, "values": {"neel_temperature_K": null, "mean_field_temperature_K": null, "curie_weiss_temperature_K": -47, "model_keeps_the_order": false, "magnon_bandwidth_meV": null, "mean_spins_with_what_they_induce_μB": {"Cu": 1.0}, "chief_couplings": [{"pair": "Cu–Cu", "distance_Å": 3.06, "neighbours": 1, "spins": "opposed", "J_meV": -3.03}, {"pair": "Cu–Cu", "distance_Å": 4.82, "neighbours": 2, "spins": "parallel", "J_meV": 0.18}, {"pair": "Cu–Cu", "distance_Å": 5.07, "neighbours": 1, "spins": "opposed", "J_meV": -3.71}, {"pair": "Cu–Cu", "distance_Å": 6.22, "neighbours": 4, "spins": "opposed", "J_meV": -1.44}, {"pair": "Cu–Cu", "distance_Å": 6.89, "neighbours": 2, "spins": "parallel", "J_meV": -0.05}]}, "measured": ["Measured on Cu2P2O7 (C2/c): Curie-Weiss temperature -61 K (from the magnetic susceptibility, on a powder)."], "ground_state": {"method": "r²SCAN+U", "program": "dft", "energy_above_hull_meV_per_atom": 0, "magnetic_order": "antiferromagnetic"}, "notes_on_the_results": {"notes": ["They are fitted to E = −Σ J e·e over pairs of unit vectors, so a positive J favours parallel spins. There are 11 couplings, out to 6.9 Å, which take in those of longer bonds. Of the couplings, 6 are too small to tell from none, and taken as none. The fit has no separate term for one bond within that reach, at 6.66 Å, so its coupling is either missing or taken in by others. The fit misses the energies by 0.04 meV per spin, where those energies span 13 meV per spin.", "All of one atom's couplings add up to: Cu +12.8 meV. In such a sum each counts as positive where it favours this order. In the model, parallel spins lie 13 meV per spin above this order, with the structure held.", "Cooled in UppASD, the model ends in another collinear order, 0.09 meV per spin below this order. That gain is 1.5% of the cooled state's energy. In that state the Cu–Cu pairs at 6.89 Å that are parallel in this order have a mean cosine of −1.00.", "In a classical Monte Carlo (UppASD) the cooled state orders at 29 K, against 50 K in mean field. Since that state isn't the collinear order that was calculated, neither of its temperatures is given as a value.", "The remaining notes are on the crystal's structure and ground state.", "The crystal's relaxation began in space group P1 with 11 atoms in the primitive cell, and ended within 0.03 Å of the higher symmetry of space group C2/m."]}, "run_times": {"this_property": ["r²SCAN+U single point, 18 runs (22 atoms, spin-polarised): from 8 s (40 k-points) to 47 s (48 k-points) on 16 vCPUs, summing to 5.4 min.", "r²SCAN+U single point, 2 runs (11 atoms, 96 k-points, spin-polarised): 20 to 23 s each on 4 vCPUs (AMD EPYC).", "UppASD, classical Heisenberg Monte Carlo temperature scan with the model's ground state (4 spins and 20 couplings per cell, supercells of some thousands of spins): 43 s on 16 vCPUs (AMD EPYC).", "Together these used 1.7 vCPU-hours."]}}